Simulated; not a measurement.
{"formula": "Li2Fe2TiO5", "space_group": "P1", "property": "relaxed structure and formation energy", "method": {"name": "r²SCAN+U (U = 2.5 eV on Fe and 1.4 eV on Ti)", "program": "dft", "known_error": "On oxides and halides with a U in our tests, it missed measured formation enthalpies by 0.03 eV per atom and volumes by 1% on average. Its competing phases and elements may have used any of our builds. Put on one zero, their energies agreed within 0.13 meV per atom in nine of ten, but about one magnetic run in fifty ended in another state."}, "notes": ["DFT took every step of the relaxation. No distortion of lower symmetry was looked for, except any that an order of spins or orbitals brings, so the crystal may be unstable against one.", "The hull is built from a list of measured and predicted phases of these elements, in the same method. Most of those were relaxed by a learned potential and then loosely by DFT, which in a few left the potential's cell as it was.", "The energies of the metals with a U, and of O₂, F₂ and Cl₂, each have a shift that is fitted to measured formation enthalpies.", "A label such as Li1 counts that element's sites, in the structure's order.", "The formation energy is relative to bcc Li, Fe's fitted energy, Ti's fitted energy and O₂'s fitted energy.", "Its gap is called direct or indirect in the zone of the magnetic cell, which is twice as large as the crystal's primitive cell and folds its bands.", "In our tests on oxides, the gap in r²SCAN with a U missed measured ones by 0.5 eV on average, and was about as often too wide as too narrow.", "r²SCAN+U can choose the wrong magnetic order, or give one to a crystal that really has none."], "caution": "Some of these results are doubtful; see the notes after them.", "structure": {"cell": {"a": 5.14, "b": 5.15, "c": 7.836, "alpha": 71.06, "beta": 83.71, "gamma": 69.97}, "sites": [["Li", "1a", 0, 0, 0], ["Li", "1a", -0.0018, 0.1966, 0.6083], ["Li", "1a", 0.4942, 0.2634, 0.4159], ["Li", "1a", 0.5137, 0.6842, 0.6094], ["Fe", "1a", 0.0293, 0.6054, 0.8053], ["Fe", "1a", 0.5087, 0.485, 0.0158], ["Fe", "1a", 0.502, 0.8801, 0.2178], ["Fe", "1a", 0.9947, 0.3859, 0.212], ["Ti", "1a", 0.0161, 0.7806, 0.4151], ["Ti", "1a", 0.5089, 0.0881, 0.7977], ["O", "1a", 0.2313, 0.0126, 0.4196], ["O", "1a", 0.2444, 0.6218, 0.2252], ["O", "1a", 0.258, 0.4293, 0.609], ["O", "1a", 0.2693, 0.2171, 1.0021], ["O", "1a", 0.2673, 0.8551, 0.8097], ["O", "1a", 0.7249, 0.3254, 0.8149], ["O", "1a", 0.7484, 0.7609, 0.9935], ["O", "1a", 0.7484, 0.9437, 0.6118], ["O", "1a", 0.7757, 0.1181, 0.2283], ["O", "1a", 0.7692, 0.5698, 0.4129]], "relaxed_in": "r²SCAN+U (U = 2.5 eV on Fe and 1.4 eV on Ti)", "before_relaxation": {"source": "a calculated one from the Materials Project", "space_group": "P1", "cell": {"a": 5.188, "b": 5.19, "c": 7.955, "alpha": 71.18, "beta": 83.68, "gamma": 70.63}, "sites": [["Li", "1a", 0, 0, 0], ["Li", "1a", 0.0006, 0.1983, 0.6068], ["Li", "1a", 0.4984, 0.293, 0.413], ["Li", "1a", 0.5007, 0.6969, 0.6061], ["Fe", "1a", 0.0031, 0.5982, 0.8017], ["Fe", "1a", 0.502, 0.4954, 0.0125], ["Fe", "1a", 0.5015, 0.8931, 0.2139], ["Fe", "1a", 0.9971, 0.3963, 0.2098], ["Ti", "1a", 0.0007, 0.7978, 0.4139], ["Ti", "1a", 0.4979, 0.0994, 0.7942], ["O", "1a", 0.2278, 0.0202, 0.4127], ["O", "1a", 0.239, 0.6417, 0.2209], ["O", "1a", 0.2576, 0.4388, 0.6082], ["O", "1a", 0.2633, 0.2328, 0.9959], ["O", "1a", 0.2668, 0.8667, 0.8058], ["O", "1a", 0.729, 0.3364, 0.8124], ["O", "1a", 0.7421, 0.771, 0.9926], ["O", "1a", 0.7462, 0.9548, 0.6084], ["O", "1a", 0.7708, 0.1261, 0.228], ["O", "1a", 0.772, 0.573, 0.4111]]}}, "values": {"formation_energy_eV_per_atom": -2.258, "energy_above_hull_meV_per_atom": 45, "band_gap_eV": 1.55, "gap_is_direct": true, "least_direct_gap_eV": 1.55, "density_g_per_cm3": 4.57, "volume_Å3_per_atom": 9.22, "magnetic_order": "antiferromagnetic", "kind_of_order_is_decided_in_this_method": true, "net_moment_μB_per_formula_unit": 0.0, "dimensions_of_bonding": 3, "is_polar": true, "nearest_neighbours_Å": {"Ti–O": 1.9, "Li–O": 2.01, "Fe–O": 2.03}, "neighbours": {"Li1, Li2 and Li4": "6 O at 2.01 to 2.25 Å [LiO₆ octahedron, uneven bonds, angles 81 to 98°]", "Li3": "6 O (5 at 2.02 to 2.16 and 1 at 2.45 Å) [LiO₆ octahedron, uneven bonds, angles 86 to 96°]", "Fe1": "6 O (5 at 2.07 to 2.15 and 1 at 2.45 Å) [FeO₆ octahedron, uneven bonds, angles 84 to 97°]", "Fe2 and Fe4": "6 O at 2.03 to 2.24 Å and 5 Fe at 2.89 to 3.02 Å [FeO₆ octahedron, uneven bonds, angles 81 to 97°]", "Fe3": "6 O at 2.04 to 2.18 Å [FeO₆ octahedron, angles 81 to 95°]", "Ti1 and Ti2": "6 O at 1.90 to 2.13 Å [TiO₆ octahedron, uneven bonds, angles 86 to 95°]", "O1 and O5": "1 Ti at 1.90 to 1.98 Å, 3 Li at 2.06 to 2.16 Å and 2 Fe at 2.07 to 2.15 Å", "O2 and O9": "1 Ti at 1.99 to 2.00 Å, 2 Li at 2.07 to 2.25 Å and 3 Fe at 2.03 to 2.22 Å", "O3 and O8": "2 Ti at 1.97 to 2.13 Å, 3 Li at 2.02 to 2.15 Å and 1 Fe at 2.09 to 2.11 Å", "O4 and O7": "1 Ti at 2.01 to 2.05 Å, 1 Li at 2.06 to 2.08 Å and 4 Fe at 2.10 to 2.24 Å", "O6": "1 Ti at 1.95 Å, 3 Li (1 at 2.04, 1 at 2.06 and 1 at 2.14 Å) and 2 Fe at 2.05 and 2.45 Å", "O10": "1 Ti at 1.94 Å, 3 Li (1 at 2.01, 1 at 2.09 and 1 at 2.45 Å) and 2 Fe at 2.04 and 2.13 Å"}, "shortest_distances_of_other_pairs_Å": {"Li–Ti": 2.83, "Li–Li": 2.85, "Li–Fe": 2.86, "Fe–Ti": 2.9}, "lowest_mixture_of_other_formulas": [{"formula": "Li2TiO3", "space_group": "C2/c", "share_of_atoms": 0.6, "formation_energy_eV_per_atom": -2.877, "structure_is_from": "the Materials Project"}, {"formula": "Fe3O4", "space_group": "Imma", "share_of_atoms": 0.35, "formation_energy_eV_per_atom": -1.65, "structure_is_from": "the Materials Project"}, {"formula": "Fe", "share_of_atoms": 0.05}], "energy_above_that_mixture_meV_per_atom": 45}, "notes_on_the_results": {"notes": ["Through its 6 O, each Li shares edges with 1 to 5 Li, 3 to 8 Fe and 3 to 4 Ti, and corners with 2 to 4 Li (Li–O–Li 168 to 178°), 2 to 4 Fe and 0 to 2 Ti. Through its 6 O, each Fe shares edges with 4 to 6 Li, 3 to 6 Fe and 2 to 3 Ti, and corners with 2 to 4 Li, 0 to 4 Fe (Fe–O–Fe 171 to 176°) and 0 to 2 Ti. Through its 6 O, Ti1 shares edges with 7 Li and 5 Fe, and corners with 2 Li, 2 Fe and 2 Ti (Ti–O–Ti 178 to 179°). Through its 6 O, Ti2 shares edges with 7 Li and 5 Fe, and corners with 4 Fe and 2 Ti (Ti–O–Ti 178 to 179°).", "Another structure of this formula, one from the Materials Project in space group P1 too but with its atoms arranged differently, lies 13 meV per atom below the crystal. That structure has a formation energy of −2.271 eV per atom and 9.3 Å³ per atom, and is listed with 20 atoms in its primitive cell. On its own mesh of k-points, that structure's gap is 1.5 eV in r²SCAN+U (a full calculation may find another magnetic order, and a gap that differs by about 1 eV).", "The lowest calculated mixture of competing phases rests on the fitted energy of Fe, with which that metal's compounds are usually off by 0.1 eV for each of its atoms, and seldom by over 0.3. Alloys and other metal-rich compounds of Fe are left out in r²SCAN+U, and one of them might lower the mixture.", "Occupations of the d shells' natural orbitals, out of 1 for each spin, with U = 2.5 eV on Fe and 1.4 eV on Ti: Fe1, majority 1.00 × 2, 0.99 × 3 and minority 0.91, 0.13, 0.12, 0.06, 0.05; Fe2, majority 1.00 × 3, 0.99 × 2 and minority 0.94, 0.14, 0.10, 0.05 × 2; Fe3, majority 1.00 × 2, 0.99 × 3 and minority 0.94, 0.15, 0.10, 0.06, 0.05; Fe4, majority 1.00 × 3, 0.99 × 2 and minority 0.96, 0.15, 0.09, 0.06, 0.05. Other sites are left out.", "The electrons with a U may settle in several states, and this is the lowest that a search found in this cell."]}, "run_times": {"relaxation_and_ground_state": ["The learned potential PET-OMat, first guess at the structure, which DFT may not use (20 atoms): 15 s on 4 vCPUs (AMD EPYC).", "r²SCAN+U single point, 46 runs (spin-polarised): from 7 s (40 atoms, 18 k-points, light settings) to 3.2 min (40 atoms, 16 k-points, light settings) on 16 vCPUs, summing to 30 min.", "r²SCAN+U single point, 11 runs (20 atoms, 32 k-points, light settings): from 18 s to 2.5 min (spin-polarised) on 4 vCPUs (Intel Xeon), summing to 8.2 min.", "r²SCAN+U search for the lowest filling of the orbitals, 4 runs (spin-polarised, light settings): from 53 s (40 atoms, 8 k-points) to 20 min (20 atoms, 18 k-points) on 4 vCPUs (Intel Xeon), summing to 34 min.", "r²SCAN+U relaxation, 3 runs (20 atoms, spin-polarised): from 18 s (32 k-points, 8 steps) to 2.2 min (60 k-points, 16 steps) on 16 vCPUs, summing to 2.9 min.", "r²SCAN+U single point, 7 runs (20 atoms, 32 k-points, spin-polarised, light settings): 4.8 to 6.7 min each on 4 vCPUs (Intel Xeon), summing to 41 min.", "r²SCAN+U single point, 22 runs (spin-polarised): from 77 s (40 atoms, 16 k-points, light settings) to 20 min (20 atoms, 252 k-points) on 16 vCPUs, summing to 1.7 h.", "r²SCAN+U single point, 2 runs (spin-polarised): 12 min (20 atoms, 256 k-points) and 18 min (40 atoms, 128 k-points) on 32 vCPUs (Intel Xeon).", "r²SCAN+U single point, with its SCF unconverged (40 atoms, 128 k-points, spin-polarised): 29 min on 16 vCPUs (Intel Xeon).", "r²SCAN+U single point with band energies, 2 runs (40 atoms, 128 k-points, spin-polarised): 3.4 min (bands at 112 k-points) and 5.1 min (bands at 29 k-points) on 16 vCPUs (Intel Xeon).", "Together these used 68 vCPU-hours."]}}